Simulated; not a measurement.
{"formula": "BeSiO3", "space_group": "Ibam", "property": "relaxed structure and formation energy", "method": {"name": "r²SCAN", "program": "dft", "known_error": "On oxides and halides in our tests, it missed measured formation enthalpies by 0.07 eV per atom and volumes by 1% on average. Its competing phases and elements may have used any of our builds. Put on one zero, their energies agreed within 0.13 meV per atom in nine of ten, but about one magnetic run in fifty ended in another state."}, "notes": ["The hull is built from a list of measured and predicted phases of these elements, in the same method. Most of those were relaxed by a learned potential and then loosely by DFT, which in a few left the potential's cell as it was.", "A label such as Be1 counts that element's sites, in the structure's order.", "The formation energy is relative to hcp Be, diamond Si and O₂ molecules.", "The gap in r²SCAN is typically 20 to 30% too narrow, by our tests."], "values": {"formation_energy_eV_per_atom": -2.987, "energy_above_hull_meV_per_atom": 28, "cohesive_energy_eV_per_atom": 6.38, "band_gap_eV": 6.36, "gap_is_direct": false, "least_direct_gap_eV": 6.54, "density_g_per_cm3": 2.69, "volume_Å3_per_atom": 10.52, "magnetic_order": "none", "dimensions_of_bonding": 3, "is_polar": false, "nearest_neighbours_Å": {"Si–O": 1.62, "Be–O": 1.64}, "neighbours": {"Be1": "4 O at 1.64 Å [BeO₄ tetrahedron, angles 91 to 120°]", "Be2": "4 O at 1.64 Å [BeO₄ tetrahedron, angles 91 to 120°]", "Si": "4 O at 1.62 Å [SiO₄ tetrahedron, angles 102 to 114°]", "O1": "2 Si at 1.62 Å (133° apart)", "O2": "1 Si at 1.62 Å and 2 Be at 1.64 Å"}, "shortest_distances_of_other_pairs_Å": {"Be–Be": 2.31, "Be–Si": 2.89, "Si–Si": 2.97}, "lowest_mixture_of_other_formulas": [{"formula": "Be2SiO4", "space_group": "R-3", "share_of_atoms": 0.7, "formation_energy_eV_per_atom": -3.012, "structure_is_from": "the Materials Project"}, {"formula": "SiO2", "space_group": "P3_221", "share_of_atoms": 0.3, "formation_energy_eV_per_atom": -3.021, "structure_is_from": "the Materials Project"}], "energy_above_that_mixture_meV_per_atom": 28}, "structure": {"cell": {"a": 4.626, "b": 10.485, "c": 8.676}, "sites": [["Be", "4a", 0, 0, 0.25], ["Be", "4b", 0.5, 0, 0.25], ["Si", "8j", 0.1917, 0.1615, 0], ["O", "8j", 0.1464, 0.7983, 0], ["O", "16k", 0.2499, 0.4221, 0.3464]], "relaxed_in": "r²SCAN", "before_relaxation": {"source": "a guess, made by putting other elements into another crystal's structure, and relaxing or resizing it with learned potentials", "space_group": "C2/c", "cell": {"a": 9.874, "b": 9.854, "c": 4.6, "beta": 116.8}, "sites": [["Be", "4e", 0, 0.2377, 0.25], ["Be", "4e", 0, 0.7599, 0.25], ["Si", "8f", 0.2407, 0.4115, 0.3107], ["O", "8f", 0.0958, 0.3187, 0.094], ["O", "8f", 0.0977, 0.1594, 0.5956], ["O", "8f", 0.2313, 0.4413, 0.6481]]}}, "notes_on_the_results": {"notes": ["DFT reaches this structure both by itself and after a learned potential has taken the relaxation's first steps. No distortion of lower symmetry was looked for, except any that an order of spins or orbitals brings, so the crystal may be unstable against one.", "The crystal's relaxation began in space group C2/c with 20 atoms in the primitive cell, and ended within 0.03 Å of the higher symmetry of space group Ibam.", "Through its 4 O, each Be shares edges with 2 Be, and corners with 4 Si. Through its 4 O, Si shares corners with 4 Be and 2 Si (Si–O–Si 133°).", "No other structure of this formula was found to lie lower.", "No moments survive from a start with parallel spins.", "The band gap is indirect, from the zone-boundary point k = (0, 1, 0) to Γ. The least direct gap lies at Γ. Here k is in the reciprocal axes of the conventional cell."]}, "run_times": {"relaxation_and_ground_state": ["The learned potential PET-MAD, first guess at the structure, which DFT may not use (20 atoms): 11 s on 4 vCPUs (AMD EPYC).", "r²SCAN single point, 2 runs (20 atoms, 45 k-points, spin-polarised): 16 to 26 s each on 4 vCPUs (Intel Xeon).", "r²SCAN relaxation, 5 runs (20 atoms): from 6 s (36 k-points, 2 steps) to 14 s (192 k-points, 2 steps) on 16 vCPUs (Intel Xeon), summing to 47 s.", "r²SCAN single point with band energies (20 atoms, 45 k-points, bands at 104 k-points): 13 s on 16 vCPUs (Intel Xeon).", "r²SCAN single point with band energies (20 atoms, 45 k-points, bands at 10 k-points): 10 s on 4 vCPUs (Intel Xeon).", "Together these used 20 vCPU-minutes."]}}